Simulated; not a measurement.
{"formula": "HfGeO4", "space_group": "I4_1/a", "property": "the elastic constants, and the bulk, shear and Young's moduli", "method": {"name": "small strains, starting from the crystal as relaxed in LAK", "program": "VASP 6.6.1", "run_in": "LAK", "as_run": ["VASP strained the relaxed crystal, in LAK."], "in_general": "The cell is strained slightly along each independent direction, its atoms are relaxed, and the elastic constants are read from the stresses, in the ground state's own method and magnetic order. The moduli are Hill's means for a dense polycrystal at 0 K. They say how a perfect crystal gives at first, and nothing of when it yields or breaks. Our DFT code, VASP or ABINIT gives the forces and stresses, and our own scripts fit the constants to them. Outside our DFT code they also relax the atoms, and they correct VASP's stress for its cutoff."}, "notes": ["VASP strained the relaxed crystal, in LAK."], "values": {"bulk_modulus_in_GPa": 235, "shear_modulus_in_GPa": 103, "Young's_modulus_in_GPa": 269}, "structure": {"origin_choice": 2, "cell": {"a": 4.887, "c": 10.615}, "sites": [["Hf", "4a", 0, 0.25, 0.125], ["Ge", "4b", 0, 0.25, 0.625], ["O", "16f", 0.1727, 0.019, 0.2937]], "relaxed_in": "LAK", "starting_structure": "a measured one from the Crystallography Open Database"}, "notes_on_the_results": {"notes": ["Elastic constants in GPa (atoms relaxed under strains of about 1%, x along a and y in the plane of a and b): C₁₁ = 450, C₁₂ = 179, C₁₃ = 142, C₃₃ = 327, C₄₄ = 78.3, C₆₆ = 119, C₁₆ = 19.2.", "A polycrystal, by Hill's mean: bulk modulus 235 GPa, shear modulus 103 GPa, Young's modulus 269 GPa, Poisson's ratio 0.31."]}, "run_times": {"this_calculation": ["The learned potential PET-OMat, finite-difference Hessian to precondition DFT's relaxation, 5 runs (12 atoms): 9 to 13 s each on 4 vCPUs (AMD EPYC), summing to 50 s.", "VASP, LAK relaxation in a fixed cell for the elastic constants, 5 runs (12 atoms, 144 k-points): from 2.3 min (2 steps) to 10 min (6 steps) on 16 vCPUs (AMD EPYC), summing to 33 min.", "Together these used 8.7 vCPU-hours."]}}